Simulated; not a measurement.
{"formula": "CoS6F2", "space_group": "P-1", "property": "electric field gradients and quadrupole couplings", "method": {"name": "r²SCAN+rVV10", "program": "dft", "known_error": "In our tests on 74 crystals, none a known magnet or with a U, 83 quadrupole couplings lay typically 10% from the measured ones, but small ones can be far off, and in four salts with nearly degenerate d orbitals Fe's Mössbauer splittings were mostly 1.6 to 3 times too large."}, "notes": ["The gradients are for atoms at rest. Vzz is the tensor's principal value of largest size. A coupling is the size of eQVzz/h, for the isotope's tabulated quadrupole moment Q (Stone, IAEA, INDC(NDS)-0833, 2021). A site's number counts its element's sites in the structure's order.", "The gradients are those of the magnetic state, whose order, uneven filling of the orbitals or slight distortion can give a site a gradient or an asymmetry that the structure's symmetry forbids. Where it makes a site's atoms differ, the largest is given. An NQR line leaves out the hyperfine field of that order, which would split it.", "The remaining notes are on the crystal's structure and ground state.", "Without a U, the gap in r²SCAN+rVV10 of a compound with moments on an open d shell can be several times too narrow.", "r²SCAN+rVV10 can choose the wrong magnetic order, or give one to a crystal that really has none."], "caution": "Some of these results are doubtful; see the notes after them.", "values": {"sites": {"Co": {"Vzz_1e21_V_per_m2": 9.36, "asymmetry": 0.84, "Vzz_axis": "at 82° to its shortest bond (to F)", "isotope": "59Co", "quadrupole_coupling_size_MHz": 95.1, "highest_NQR_line_MHz": 18.8}, "S1": {"Vzz_1e21_V_per_m2": -28.8, "asymmetry": 0.44, "isotope": "33S", "quadrupole_coupling_size_MHz": 48.3, "highest_NQR_line_MHz": 24.9}, "S2": {"Vzz_1e21_V_per_m2": -24.6, "asymmetry": 0.42, "isotope": "33S", "quadrupole_coupling_size_MHz": 41.4, "highest_NQR_line_MHz": 21.3}, "S3": {"Vzz_1e21_V_per_m2": -29.6, "asymmetry": 0.43, "isotope": "33S", "quadrupole_coupling_size_MHz": 49.7, "highest_NQR_line_MHz": 25.6}, "F": {"Vzz_1e21_V_per_m2": 8.13, "asymmetry": 0.43}}}, "structure": {"cell": {"a": 3.601, "b": 6.89, "c": 6.711, "alpha": 76.96, "beta": 84.27, "gamma": 85}, "sites": [["Co", "1a", 0, 0, 0], ["S", "2i", -0.0569, 0.4287, 0.2415], ["S", "2i", 0.1494, 0.6975, 0.2652], ["S", "2i", 0.1692, 0.2311, 0.4815], ["F", "2i", 0.4511, 0.9333, 0.8449]], "relaxed_in": "r²SCAN+rVV10", "starting_structure": "a calculated one from the Alexandria database"}, "ground_state": {"method": "r²SCAN+rVV10", "program": "dft", "energy_above_hull_meV_per_atom": 199, "magnetic_order": "antiferromagnetic"}, "notes_on_the_results": {"notes": ["By Löwdin's projections, Co's d orbitals hold 7.26 electrons, and dxy + dx²−y² − (dxz + dyz)/2 − dz² is +0.08, with z along the axis of Vzz. These counts move charge from anions to cations, so they compare only between sites with like neighbours, and to about 0.03 electron. A positive imbalance makes Vzz more positive, but uneven p orbitals, which aren't counted, often outweigh it.", "Where the asymmetry is near 1, Vzz's sign and axis say little."]}, "run_times": {"this_property": ["r²SCAN+rVV10 single point with electric field gradients (18 atoms, 135 k-points, spin-polarised): 38 s on 16 vCPUs (AMD EPYC).", "r²SCAN+rVV10 single point (18 atoms, 135 k-points, spin-polarised): 43 s on 16 vCPUs (AMD EPYC).", "Together these used 22 vCPU-minutes."]}}